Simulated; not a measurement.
{"formula": "C5H5BrCuN3O2", "space_group": "P2_1/c", "property": "band gap", "method": {"name": "HSE06, without phonons or spin–orbit coupling, but for the values that name the coupling", "program": "dft", "known_error": "In our tests on 80 compounds of Cu or Ag, HSE06 missed the measured gap by 0.35 eV on average, and was usually too narrow."}, "notes": ["HSE06's band edges were sought on its k-mesh, at points where the ground state's bands lie at or near their edges, and where its own levels pointed to a narrower gap. So a place that symmetry doesn't fix is usually taken from those bands, and is only rough.", "Coordinates of k are in the reciprocal axes of the conventional cell."], "structure": {"cell": {"a": 3.675, "b": 7.233, "c": 28.167, "beta": 90.68}, "sites": [["Cu", "4e", 0.2486, 0.0785, 0.474], ["C", "4e", 0.0326, 0.0366, 0.6176], ["C", "4e", 0.0659, 0.6328, 0.1916], ["C", "4e", 0.1033, 0.2232, 0.8307], ["C", "4e", 0.1352, 0.0274, 0.6651], ["C", "4e", 0.1986, 0.2391, 0.8795], ["O", "4e", 0.3585, 0.1761, 0.1628], ["O", "4e", 0.4305, 0.1651, 0.7276], ["N", "4e", 0.1315, 0.1033, 0.4047], ["N", "4e", 0.3179, 0.1805, 0.6864], ["N", "4e", 0.3585, 0.1002, 0.9025], ["H", "4e", 0.0848, 0.1595, 0.5967], ["H", "4e", 0.1482, 0.6408, 0.2286], ["H", "4e", 0.1679, 0.0968, 0.8121], ["H", "4e", 0.4206, 0.5178, 0.3852], ["H", "4e", 0.4267, 0.113, 0.9373], ["Br", "4e", 0.2674, 0.7401, 0.4875]], "relaxed_in": "r²SCAN+rVV10", "starting_structure": "a measured one from the Crystallography Open Database"}, "values": {"band_gap_eV": 1.73, "gap_type": "indirect, but nearly direct", "valence_top_at": "Γ", "conduction_bottom_at": "near k = (0.5, 0.38, 0)", "least_direct_gap_eV": 1.75, "least_direct_gap_at": "Γ", "band_gap_with_spin_orbit_eV": 1.71}, "ground_state": {"method": "r²SCAN+rVV10", "program": "dft", "energy_above_hull_meV_per_atom": 346, "band_gap_eV": 0.69, "magnetic_order": "none"}, "notes_on_the_results": {"notes": ["The gap with spin–orbit coupling is HSE06's, less the 0.02 eV that the coupling takes from the gap in r²SCAN on this structure."]}, "run_times": {"this_property": ["HSE06 single point with band energies (68 atoms, 18 k-points, bands at 7 k-points): 49 s on 32 vCPUs (AMD EPYC).", "r²SCAN single point, 2 runs (68 atoms): 10 s (18 k-points) and 18 s (56 k-points) on 16 vCPUs (AMD EPYC).", "r²SCAN single point with band energies, 2 runs (68 atoms, 36 k-points): 24 s (bands at 20 k-points) and 51 s (bands at 83 k-points) on 16 vCPUs (AMD EPYC).", "r²SCAN+SOC single point with band energies (68 atoms, 24 k-points, with a search for the band edges over many further k-points): 42 s on 16 vCPUs (AMD EPYC).", "Together these used 65 vCPU-minutes.", "Of these, the runs added for a study of the band edges with spin–orbit coupling (methods run: r²SCAN, r²SCAN+SOC) used 39 vCPU-minutes.", "A calculation may also rest on runs that weren't added for it."]}}